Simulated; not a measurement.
{"formula": "Sr6YAl(BO3)6", "space_group": "R-3", "property": "effective masses", "method": {"name": "r²SCAN without spin–orbit coupling or phonons, as the bare bands' conductivity masses, averaged over each edge's carriers at 300 K", "program": "The DFT code and BoltzTraP2 26.3.1"}, "notes": ["A carrier's mass is the harmonic mean over directions.", "The distance to the next band is the least at one k-point, among the states within 0.1 eV of the edge.", "Coordinates of k are in the reciprocal axes of the conventional cell.", "The remaining notes are on the crystal's structure and ground state.", "The gap in r²SCAN is typically 20 to 30% too narrow, by our tests."], "caution": "Some of these results are doubtful; see the notes after them.", "values": {"electron_mass_mₑ": 0.54, "electron_masses_by_direction_mₑ": {"in the ab plane": 0.54, "along c": 0.53}, "electron_density_of_states_mass_mₑ": 0.53, "effective_density_of_conduction_states_at_300_K_per_cm3": 9.6e+18, "conduction_bottom_at": "Γ", "distance_to_the_next_conduction_band_eV": 0.43, "hole_mass_mₑ": 18, "hole_masses_by_direction_mₑ": {"in the ab plane": 22, "along c": 14}, "hole_density_of_states_mass_mₑ": 20, "effective_density_of_valence_states_at_300_K_per_cm3": 2.2e+21, "valence_top_at": "near k = (0.67, −0.56, 0.17)", "distance_to_the_next_valence_band_eV": 0.0}, "structure": {"cell": {"a": 12.163, "c": 9.088}, "sites": [["Sr", "18f", 0.042, 0.4724, 0.3045], ["Y", "3a", 0, 0, 0], ["Al", "3b", 0, 0, 0.5], ["B", "18f", 0.0573, 0.1901, 0.2439], ["O", "18f", 0.0088, 0.2633, 0.1949], ["O", "18f", 0.0312, 0.8701, 0.151], ["O", "18f", 0.0412, 0.1494, 0.3884]], "relaxed_in": "r²SCAN", "starting_structure": "a calculated one from the Materials Cloud three-dimensional crystals database, as copied in the data set Massive Atomic Diversity"}, "ground_state": {"method": "r²SCAN", "program": "dft", "energy_above_hull_meV_per_atom": 0, "magnetic_order": "none"}, "notes_on_the_results": {"on_the_method": {"known_error": "We have no test on bands as narrow as its holes', whose masses depend strongly on the functional, and whose real carriers often hop as small polarons, while in our tests the electrons' masses of 12 semiconductors were 8% off HSE06's."}}, "run_times": {"this_property": ["r²SCAN single point with band energies, 5 runs (32 atoms, 3×3×3 k-mesh): from 6 s (bands at 30 k-points) to 99 s (bands at 320 k-points) on 16 vCPUs, summing to 4.0 min.", "r²SCAN single point with band energies (32 atoms, 3×3×3 k-mesh, bands at 1 k-point): 6 s on 4 vCPUs (AMD EPYC).", "BoltzTraP2, band interpolation and Boltzmann transport (32 atoms, 7 bands, 233 irreducible k-points): 6 s on 4 vCPUs (AMD EPYC).", "Together these used 64 vCPU-minutes."]}}